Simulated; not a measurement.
{"material": "amorphous Al₀.₉Si₀.₁O₁.₅₅ on Si", "family": "amorphous insulators on silicon, germanium and other cubic channels", "design": {"channel": "Si", "host": "Al", "guest": "Si", "share": 0.1, "nitrogen": 0}, "what": "one cell of amorphous Al₀.₉Si₀.₁O₁.₅₅", "formula": "Al44O76Si5", "method": "Quenched from the melt with the learned potential PET-MAD, which also gave the vibrations, and relaxed with its cell in r²SCAN (our DFT code). The gap with vibrations is from one snapshot, so its difference from the gap at rest is noisy. A gap is at Γ. It passes over one filled level for every 20 anions, and up to as many empty ones that are spread over fewer than ten atoms. Our DFT code is version 0.2.0, and VASP is version 6.6.1, in our patched build r10. PET-MAD gives forces in two ways, as the gradient of its energy and by a quicker direct prediction, which needn't agree with it. This cell was quenched with the gradient, and the glasses in the method's own check against measurements with the direct forces. The optical permittivity is from r²SCAN in VASP.", "check_against_measurements": {"summary": "This method failed its check, against internal photoemission from one group on 12 channels and photoemission from seven groups on silicon. Between channels, a change in the insulator's conduction edge over the channel's valence edge was 0.68 eV off (root mean square), where 0.5 was allowed and predicting no change gives 0.70. A change of insulator was 0.69 eV off for electrons, against 0.64, and 0.87 for holes, against 0.92. Without silica, both were about twice as far off as predicting no change. Against internal photoemission, the conduction edges of insulators other than silica lay 0.5 eV too low on silicon, on average, and 0.5 eV too high on germanium. Barriers for holes were 0.7 eV too high on average, and Al₂O₃'s and HfO₂'s on silicon 0.9 to 2.3 eV too high. Nine of the alloy channels weren't compared, SiGe among them. The channel's gap, which the barrier for electrons subtracts, is unchecked, as are the density, the permittivity and the bonds.", "properties": {}}, "caveats": ["By our own rule, a cell is partly crystallised if its cations' strongest Bragg peak is over half a perfect crystal's. Glassy ones have 0.15 to 0.4 of it, and some lie between.", "The hybrid's gaps of these glasses can miss those of real films by about 2 eV either way. Silica's is 9.9 eV against a measured 8.9 (Afanas'ev and Stesmans, 2000)."], "quench_ps": 13.8, "partly_crystallised": false, "density_g_cm3": 2.76, "optical_permittivity_zz": 2.531, "gap_ev": {"r2scan": 4.578, "hse06": 5.687, "dielectric_dependent_pbe0": 7.901, "dielectric_dependent_pbe0_with_vibrations": 7.637}, "cations": {"Al": {"anions_around": 4.432, "median_bond_angstrom": 1.8}, "Si": {"anions_around": 4.2, "median_bond_angstrom": 1.623}}, "largest_force_left_ev_angstrom": 0.033, "structure_from_learned_potential": {"lattice_angstrom": [[11.599, 0.0, 0.0], [0.0, 11.599, 0.0], [0.0, 0.0, 11.599]], "sites_fractional": [["O", 0.9341, 0.4624, 0.0461], ["O", 0.9533, 0.0494, 0.387], ["O", 0.2159, 0.9049, 0.046], ["O", 0.5009, 0.3316, 0.7473], ["Al", 0.1452, 0.6783, 0.357], ["O", 0.2225, 0.355, 0.0737], ["Al", 0.3344, 0.6309, 0.8048], ["O", 0.789, 0.6479, 0.0374], ["Al", 0.153, 0.0148, 0.9164], ["O", 0.0037, 0.6601, 0.4159], ["O", 0.6487, 0.8113, 0.1122], ["O", 0.5536, 0.1492, 0.6049], ["Al", 0.4045, 0.4372, 0.8117], ["O", 0.4844, 0.5733, 0.7766], ["Al", 0.202, 0.2672, 0.9406], ["O", 0.1161, 0.1293, 0.5486], ["Al", 0.0543, 0.2461, 0.765], ["Al", 0.1866, 0.7681, 0.102], ["Al", 0.4532, 0.9567, 0.8625], ["Al", 0.6835, 0.1697, 0.3809], ["Al", 0.5421, 0.7062, 0.7888], ["Si", 0.9958, 0.1218, 0.1135], ["Al", 0.8119, 0.3351, 0.5064], ["Al", 0.2602, 0.8687, 0.7546], ["O", 0.111, 0.9091, 0.8009], ["Al", 0.0496, 0.0168, 0.4917], ["Al", 0.6501, 0.1138, 0.9207], ["O", 0.1462, 0.3114, 0.6685], ["Al", 0.0311, 0.5089, 0.4437], ["O", 0.9018, 0.2219, 0.0747], ["O", 0.5138, 0.9508, 0.2523], ["Al", 0.2294, 0.2052, 0.5898], ["O", 0.8681, 0.8062, 0.78], ["O", 0.0307, 0.0391, 0.01], ["O", 0.7251, 0.3479, 0.6379], ["O", 0.0748, 0.3478, 0.8825], ["Al", 0.9919, 0.8741, 0.7171], ["Al", 0.6809, 0.3696, 0.2569], ["O", 0.8405, 0.5971, 0.273], ["O", 0.7631, 0.7652, 0.4675], ["O", 0.5536, 0.8881, 0.4732], ["O", 0.6592, 0.9629, 0.8406], ["Al", 0.5743, 0.9369, 0.1145], ["Al", 0.7223, 0.8312, 0.801], ["O", 0.2306, 0.723, 0.4866], ["O", 0.356, 0.1106, 0.4669], ["O", 0.292, 0.3255, 0.5173], ["O", 0.3142, 0.3054, 0.294], ["O", 0.491, 0.969, 0.7071], ["O", 0.4522, 0.9497, 0.0225], ["O", 0.3398, 0.5303, 0.9236], ["Al", 0.242, 0.2206, 0.1731], ["Al", 0.4212, 0.0493, 0.331], ["O", 0.7072, 0.1604, 0.7787], ["O", 0.5985, 0.5735, 0.505], ["O", 0.8883, 0.8477, 0.2908], ["O", 0.5628, 0.4694, 0.2912], ["O", 0.6422, 0.7575, 0.6851], ["O", 0.302, 0.979, 0.8511], ["Si", 0.256, 0.8657, 0.4781], ["O", 0.3302, 0.3096, 0.8683], ["Al", 0.2625, 0.5082, 0.0525], ["Al", 0.9144, 0.6593, 0.7225], ["Si", 0.8684, 0.9817, 0.3055], ["O", 0.844, 0.3756, 0.868], ["Al", 0.4026, 0.2595, 0.4232], ["O", 0.936, 0.4034, 0.4715], ["O", 0.2984, 0.9152, 0.6053], ["Al", 0.2917, 0.4586, 0.3084], ["O", 0.1386, 0.1506, 0.8424], ["O", 0.384, 0.5166, 0.413], ["O", 0.5104, 0.36, 0.4951], ["O", 0.3516, 0.8982, 0.3825], ["O", 0.1234, 0.5307, 0.5672], ["O", 0.7073, 0.3378, 0.4002], ["O", 0.3497, 0.5233, 0.1801], ["Si", 0.6611, 0.6971, 0.0376], ["O", 0.1299, 0.9042, 0.4459], ["Al", 0.5782, 0.301, 0.6207], ["Al", 0.9759, 0.4615, 0.9008], ["Al", 0.4138, 0.0455, 0.5995], ["Al", 0.4155, 0.2096, 0.7972], ["O", 0.9912, 0.5773, 0.8149], ["O", 0.7478, 0.4223, 0.1354], ["O", 0.154, 0.5204, 0.341], ["Al", 0.8688, 0.7153, 0.358], ["Al", 0.6241, 0.0472, 0.7031], ["O", 0.3365, 0.1495, 0.6836], ["Al", 0.699, 0.9071, 0.4822], ["O", 0.8797, 0.0509, 0.1807], ["O", 0.5019, 0.1147, 0.8758], ["Al", 0.8221, 0.3451, 0.0204], ["O", 0.7367, 0.0076, 0.3635], ["O", 0.0962, 0.1739, 0.1916], ["O", 0.1807, 0.6355, 0.0406], ["Al", 0.7918, 0.2855, 0.7613], ["Al", 0.841, 0.5482, 0.1336], ["O", 0.5624, 0.6049, 0.0719], ["Al", 0.7631, 0.1473, 0.1148], ["O", 0.7346, 0.9861, 0.613], ["O", 0.3019, 0.5003, 0.7122], ["Al", 0.4889, 0.8321, 0.3493], ["O", 0.4143, 0.7853, 0.8234], ["O", 0.9152, 0.2068, 0.7075], ["Si", 0.5186, 0.49, 0.4314], ["O", 0.3308, 0.0881, 0.2141], ["Al", 0.4908, 0.5844, 0.2012], ["O", 0.1776, 0.7642, 0.2464], ["O", 0.5253, 0.169, 0.3617], ["O", 0.8131, 0.5983, 0.6363], ["Al", 0.2233, 0.4261, 0.6125], ["O", 0.6448, 0.7359, 0.8981], ["O", 0.9583, 0.9816, 0.6159], ["Al", 0.3216, 0.0118, 0.0798], ["Al", 0.1498, 0.6723, 0.6127], ["O", 0.4899, 0.6998, 0.2921], ["O", 0.7066, 0.2155, 0.2344], ["O", 0.7095, 0.2367, 0.994], ["Al", 0.8532, 0.0922, 0.6126], ["O", 0.2563, 0.1405, 0.0242], ["O", 0.6681, 0.042, 0.0597], ["O", 0.2332, 0.7175, 0.7304], ["O", 0.7956, 0.1793, 0.5028], ["O", 0.0217, 0.7434, 0.6439], ["Al", 0.6992, 0.6645, 0.5705]]}, "structure_after_r2scan": {"lattice_angstrom": [[11.922, -0.108, -0.146], [-0.108, 11.089, -0.388], [-0.146, -0.388, 11.594]], "sites_fractional": [["O", 0.9497, 0.4784, 0.0469], ["O", 0.9252, 0.0459, 0.4229], ["O", 0.202, 0.8957, 0.0373], ["O", 0.4926, 0.3082, 0.7509], ["Al", 0.1335, 0.693, 0.3638], ["O", 0.218, 0.3485, 0.064], ["Al", 0.3502, 0.6263, 0.8127], ["O", 0.8013, 0.6825, 0.0602], ["Al", 0.1091, 0.0184, 0.943], ["O", 0.9972, 0.6455, 0.408], ["O", 0.6512, 0.832, 0.1293], ["O", 0.5704, 0.1371, 0.595], ["Al", 0.4005, 0.4173, 0.813], ["O", 0.4899, 0.5493, 0.7775], ["Al", 0.1913, 0.259, 0.9267], ["O", 0.1615, 0.0868, 0.4748], ["Al", 0.0476, 0.2375, 0.7485], ["Al", 0.1796, 0.758, 0.0964], ["Al", 0.4593, 0.9355, 0.8516], ["Al", 0.6667, 0.2434, 0.385], ["Al", 0.5607, 0.6823, 0.7965], ["Si", 0.9823, 0.1267, 0.1362], ["Al", 0.8064, 0.3947, 0.5304], ["Al", 0.2254, 0.8712, 0.78], ["O", 0.0884, 0.9014, 0.8286], ["Al", 0.0517, 0.9945, 0.4849], ["Al", 0.6473, 0.1148, 0.9275], ["O", 0.1492, 0.2627, 0.6487], ["Al", 0.0426, 0.4958, 0.441], ["O", 0.9041, 0.2384, 0.1041], ["O", 0.49, 0.9624, 0.262], ["Al", 0.2535, 0.1741, 0.5556], ["O", 0.8691, 0.8012, 0.7617], ["O", 0.9944, 0.0293, 0.0301], ["O", 0.7223, 0.367, 0.6593], ["O", 0.0893, 0.3604, 0.8578], ["Al", 0.9919, 0.8775, 0.7121], ["Al", 0.7211, 0.439, 0.2603], ["O", 0.8194, 0.5781, 0.2773], ["O", 0.7606, 0.7645, 0.4685], ["O", 0.5513, 0.9132, 0.4799], ["O", 0.682, 0.9678, 0.843], ["Al", 0.5595, 0.9467, 0.1265], ["Al", 0.7356, 0.8257, 0.8135], ["O", 0.2276, 0.7047, 0.5027], ["O", 0.3852, 0.1287, 0.4414], ["O", 0.2974, 0.3233, 0.5243], ["O", 0.298, 0.3036, 0.2878], ["O", 0.5061, 0.958, 0.7008], ["O", 0.4528, 0.9333, 0.0181], ["O", 0.3543, 0.5219, 0.9302], ["Al", 0.2315, 0.2172, 0.164], ["Al", 0.4289, 0.1028, 0.2945], ["O", 0.6939, 0.174, 0.7835], ["O", 0.5821, 0.5971, 0.5096], ["O", 0.8962, 0.8394, 0.2971], ["O", 0.5806, 0.4966, 0.2825], ["O", 0.6574, 0.7404, 0.698], ["O", 0.3132, 0.9724, 0.8606], ["Si", 0.2336, 0.8554, 0.5076], ["O", 0.3193, 0.2807, 0.8547], ["Al", 0.2673, 0.5021, 0.0474], ["Al", 0.9156, 0.6498, 0.7018], ["Si", 0.8544, 0.9758, 0.3123], ["O", 0.8644, 0.3631, 0.8731], ["Al", 0.4034, 0.2984, 0.4208], ["O", 0.9348, 0.4002, 0.465], ["O", 0.2139, 0.9043, 0.637], ["Al", 0.2946, 0.4637, 0.3016], ["O", 0.0969, 0.1395, 0.8462], ["O", 0.4135, 0.468, 0.3977], ["O", 0.5331, 0.3551, 0.5097], ["O", 0.3507, 0.9, 0.4594], ["O", 0.1198, 0.5111, 0.5781], ["O", 0.6997, 0.4168, 0.4181], ["O", 0.3526, 0.5262, 0.177], ["Si", 0.6698, 0.7113, 0.0519], ["O", 0.1147, 0.8598, 0.4326], ["Al", 0.5856, 0.2931, 0.6375], ["Al", 0.9881, 0.4662, 0.9007], ["Al", 0.4531, 0.0284, 0.5627], ["Al", 0.4107, 0.1768, 0.7866], ["O", 0.9721, 0.5729, 0.8062], ["O", 0.7537, 0.4411, 0.1123], ["O", 0.1624, 0.5214, 0.3473], ["Al", 0.8659, 0.7068, 0.3662], ["Al", 0.6395, 0.0417, 0.6996], ["O", 0.3506, 0.1134, 0.6548], ["Al", 0.6948, 0.9115, 0.4735], ["O", 0.871, 0.0624, 0.2045], ["O", 0.5017, 0.1035, 0.8818], ["Al", 0.8358, 0.3462, 0.0205], ["O", 0.7265, 0.9865, 0.3503], ["O", 0.0944, 0.1698, 0.2043], ["O", 0.1752, 0.6194, 0.0245], ["Al", 0.7953, 0.2827, 0.7599], ["Al", 0.8513, 0.5628, 0.1256], ["O", 0.5732, 0.6148, 0.0797], ["Al", 0.756, 0.168, 0.1353], ["O", 0.7497, 0.9958, 0.5994], ["O", 0.2966, 0.4879, 0.7219], ["Al", 0.4634, 0.8522, 0.3649], ["O", 0.4418, 0.7683, 0.8289], ["O", 0.9094, 0.2149, 0.6818], ["Si", 0.553, 0.4798, 0.4269], ["O", 0.3391, 0.0993, 0.1726], ["Al", 0.4923, 0.5949, 0.2013], ["O", 0.1755, 0.7488, 0.2394], ["O", 0.5268, 0.2237, 0.3252], ["O", 0.8186, 0.5753, 0.6004], ["Al", 0.2141, 0.4019, 0.6238], ["O", 0.6612, 0.7316, 0.9087], ["O", 0.9769, 0.992, 0.6172], ["Al", 0.3184, 0.0032, 0.0357], ["Al", 0.1585, 0.6589, 0.6312], ["O", 0.4665, 0.7158, 0.2951], ["O", 0.7304, 0.2697, 0.2533], ["O", 0.727, 0.233, 0.9988], ["Al", 0.8581, 0.1049, 0.5621], ["O", 0.2185, 0.1251, 0.011], ["O", 0.6456, 0.0652, 0.0836], ["O", 0.2357, 0.7108, 0.7588], ["O", 0.7728, 0.2178, 0.4914], ["O", 0.029, 0.7337, 0.6433], ["Al", 0.7015, 0.6642, 0.5683]]}, "run_times": ["r²SCAN and HSE06 on the channel's crystal in our DFT code (8 atoms): 26 s on 16 vCPUs (Intel Xeon).", "melt and quench of the insulator on the channel with PET-MAD, 10 runs (239 atoms): 725 to 1,711 s each on 16 vCPUs (AMD EPYC, Intel Xeon).", "r²SCAN relaxation of the stack in our DFT code, 10 runs (239 atoms): 59 to 265 s each on 16 vCPUs (AMD EPYC, Intel Xeon).", "melt, quench and vibrations of the glass with PET-MAD, on its energy's gradient, 6 runs (125 atoms): 4,463 to 4,611 s each on 4 vCPUs (AMD EPYC).", "r²SCAN relaxation of the glass in our DFT code, 6 runs (125 atoms): 143 to 1,448 s each on 16 vCPUs (AMD EPYC, Intel Xeon).", "levels of the glass in our DFT code, once with HSE06 and twice with dielectric-dependent PBE0, 6 runs (125 atoms): 157 to 767 s each on 16 vCPUs (AMD EPYC, Intel Xeon)."]}